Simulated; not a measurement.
{"formula": "CaMnP2O7", "space_group": "P-1", "property": "Bader charges", "method": {"name": "r²SCAN+U (U = 1.7 eV on Mn), with Bader's analysis of the density", "program": "our DFT code", "known_error": "In our tests on over 100 crystals, our DFT code's and VASP's mean charges of an element differed by 0.01 e in the median, and by about 0.3 e at most, in perchlorates, where our DFT code's match a calculation with all the electrons."}, "notes": ["Sites are numbered by element in the order of the structure's list, and are given only where an element's atoms differ by 0.05 e or more.", "A Bader charge is not an oxidation state: in a salt it's usually smaller, and in an alloy it also counts how the atoms share the space.", "Our own script averages the atoms' charges, and gives any maximum of the density on a bond between two like atoms of a non-metal or metalloid to those atoms.", "The remaining notes are on the crystal's structure and ground state.", "In our tests on oxides of divalent Mn or Ni, the gap in r²SCAN with a U was mostly too narrow, by up to 1.8 eV.", "r²SCAN+U can choose the wrong magnetic order, or give one to a crystal that really has none."], "structure": {"cell": {"a": 6.548, "b": 6.643, "c": 6.606, "alpha": 65.95, "beta": 83.13, "gamma": 87.22}, "sites": [["Ca", "2i", 0.1298, 0.3143, 0.2358], ["Mn", "2i", 0.3498, 0.7331, 0.3951], ["P", "2i", 0.1458, 0.2406, 0.7357], ["P", "2i", 0.3675, 0.8184, 0.8639], ["O", "2i", 0.02, 0.8086, 0.3823], ["O", "2i", 0.0672, 0.3574, 0.8821], ["O", "2i", 0.2364, 0.0162, 0.9017], ["O", "2i", 0.2539, 0.759, 0.7095], ["O", "2i", 0.3219, 0.3612, 0.5554], ["O", "2i", 0.3674, 0.644, 0.1005], ["O", "2i", 0.4192, 0.0859, 0.2425]], "relaxed_in": "r²SCAN+U (U = 1.7 eV on Mn)", "starting_structure": "a measured one from the Crystallography Open Database"}, "values": {"mean_charges_e": {"Ca": 1.68, "Mn": 1.62, "P": 3.88, "O": -1.58}, "charges_of_unlike_sites_e": {"O1": -1.58, "O2": -1.57, "O3": -1.63, "O4": -1.57, "O5": -1.58, "O6": -1.56, "O7": -1.57}, "mean_basin_volumes_Å3": {"Ca": 12.3, "Mn": 10.3, "P": 2.8, "O": 14.6}}, "ground_state": {"method": "r²SCAN+U", "program": "our DFT code", "energy_above_hull_meV_per_atom": 0, "magnetic_order": "antiferromagnetic"}, "run_times": {"this_property": ["Our DFT code, r²SCAN+U single point with Bader charges (44 atoms, 75 k-points, spin-polarised): 46 s on 16 vCPUs (AMD EPYC)."]}}